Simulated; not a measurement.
{"material": "Na(110) on ZrN(001) (rock salt structure)", "family": "metal films on conducting carbides and nitrides", "design": {"metal": "Na(110)", "substrate": "ZrN(001)"}, "interface": "Na(110) on ZrN(001) (rock salt structure)", "metal_structure": "bcc", "model": "A clean film on a clean face, at 0 K. It is strained to a common cell with at least six of its atoms to a layer, and never to a smaller one or a multiple of that, even where the two lattices match, so it usually meets the face at many different sites. The work of adhesion is the work to part them, or twice the metal's surface energy if that is less. The contact angle follows from it by the Young–Dupré equation.", "method": "r²SCAN+rVV10 with PAW at 450 eV, in the DFT code. The learned potential PET-MAD searched for the face's reconstruction and the film's placing, and DFT relaxed the lowest that it found, with the ceramic's lower half held and the film's outer layers rigid. There is no dipole correction. Each material's crystal and surface energy, and an insulator's band edges, were calculated once beforehand, and aren't among this design's timed runs.", "check_against_measurements": {"summary": "The work of adhesion was compared with published wetting, mostly read at second hand (Samsonov 1980, Xiao 1996, Nicholas 1998, Frage 2002, and others). Nearly all is of liquid drops, whose works were divided by 0.78, the median ratio of the liquids' measured tensions to the calculated surface energies. Only six pairs on these crystals were scored, too few for a verdict. Changes between Ag, Cu, Co and Ni on TiN were 0.89 J/m² off, against 1.68 for predicting none. The one change of substrate was 2.7 J/m² off, against a single doubtful angle for Co on ZrN, so the least change is supported only for a change of metal. On TiN and TiC, Ag, Cu, Co and Sn came out 0.5 to 1.2 J/m² too high. Pairs that reacted in the laboratory or were disputed were left out, though some are allowed here, such as Co on TiC. The angle was not scored, and the height is unchecked. Those six are all on the rock salt structure. Two that were found later, Cu on Mo₂C and Ag on Ti₂SnC, were missed by 0.1 and 0.2 J/m². The second was calculated to wet fully, so its value is just twice silver's surface energy. The other structures are unchecked, as are films of Sb, Bi and compounds.", "properties": {"work of adhesion": {"bar": "missed, with an error in a change of 1.30 J/m² where at most 0.45 was allowed, on 4 independent changes where 8 were needed", "least_change_taken_as_resolved": "1.5 J/m²"}}}, "caution": "Some of these results are doubtful; see the notes after them.", "work_of_adhesion_J_per_m2": 0.53, "work_to_part_J_per_m2": 0.72, "work_to_part_before_sides_relax_J_per_m2": 0.85, "work_to_part_by_PET_MAD_J_per_m2": 0.49, "given_back_as_sides_relax_J_per_m2": {"film": 0.08, "ceramic": 0.05}, "contact_angle_degrees": 0, "metal_surface_energy_J_per_m2": 0.26, "ceramic_surface_energy_mean_of_both_faces_J_per_m2": 1.92, "first_layer_above_highest_ceramic_atom_angstrom": 2.7, "first_layer_to_nearest_ceramic_atom": {"Na–Zr": {"least_angstrom": 3.41, "mean_angstrom": 3.45, "film_atoms": 10, "film_atoms_near_the_least": 10, "near_means_within_angstrom": 0.35}, "Na–N": {"least_angstrom": 2.67, "mean_angstrom": 2.72, "film_atoms": 10, "film_atoms_near_the_least": 10, "near_means_within_angstrom": 0.35}}, "in_the_top_angstrom_of_a_cell_of_the_bare_face": "1 N and 1 Zr", "area_angstrom2": 125.7, "film_principal_strains": [0.0132, -0.0097], "angle_as_laid_between_film_shortest_in_plane_bond_and_face_shortest_repeat_degrees": 26.6, "k_mesh": [4, 2, 1], "registry": "Every atom of the first layer ends atop one N of the ceramic, within 0.47 Å sideways.", "structure_relaxed_by_PET_MAD": {"cell_angstrom": [[3.237, 6.473, 0.0], [-16.183, 6.473, 0.0], [0.0, 0.0, 29.587]], "elements": ["Zr", "Zr", "Zr", "Zr", "Zr", "Zr", "Zr", "Zr", "Zr", "Zr", "Zr", "Zr", "N", "N", "N", "N", "N", "N", "N", "N", "N", "N", "N", "N", "Zr", "Zr", "Zr", "Zr", "Zr", "Zr", "Zr", "Zr", "Zr", "Zr", "Zr", "Zr", "N", "N", "N", "N", "N", "N", "N", "N", "N", "N", "N", "N", "Zr", "Zr", "Zr", "Zr", "Zr", "Zr", "Zr", "Zr", "Zr", "Zr", "Zr", "Zr", "N", "N", "N", "N", "N", "N", "N", "N", "N", "N", "N", "N", "Zr", "Zr", "Zr", "Zr", "Zr", "Zr", "Zr", "Zr", "Zr", "Zr", "Zr", "Zr", "N", "N", "N", "N", "N", "N", "N", "N", "N", "N", "N", "N", "Na", "Na", "Na", "Na", "Na", "Na", "Na", "Na", "Na", "Na", "Na", "Na", "Na", "Na", "Na", "Na", "Na", "Na", "Na", "Na", "Na", "Na", "Na", "Na", "Na", "Na", "Na", "Na", "Na", "Na", "Na", "Na", "Na", "Na", "Na", "Na", "Na", "Na", "Na", "Na"], "positions_angstrom": [[-11.328, 8.091, 5.649], [-11.328, 11.328, 5.649], [-8.092, 8.091, 5.649], [-11.328, 4.854, 5.649], [-4.855, 4.854, 5.649], [-4.855, 8.091, 5.649], [-8.092, 4.854, 5.649], [-1.618, 4.854, 5.649], [-1.618, 8.091, 5.649], [-14.565, 8.091, 5.649], [1.618, 4.854, 5.649], [-1.618, 1.618, 5.649], [-12.946, 9.709, 5.5], [-12.946, 12.946, 5.5], [-9.709, 9.709, 5.5], [-12.946, 6.472, 5.5], [-6.473, 6.472, 5.5], [-6.473, 9.709, 5.5], [-9.709, 6.472, 5.5], [-3.236, 6.472, 5.5], [-6.473, 3.236, 5.5], [0.0, 3.236, 5.5], [0.0, 6.472, 5.5], [-3.236, 3.236, 5.5], [-12.946, 6.473, 7.828], [-12.946, 9.71, 7.828], [-9.71, 6.473, 7.828], [-9.71, 9.71, 7.828], [-6.473, 3.236, 7.828], [-6.473, 6.473, 7.828], [-6.473, 9.71, 7.828], [-3.236, 3.236, 7.828], [-3.236, 6.473, 7.828], [0.0, 0.0, 7.828], [-0.0, 3.236, 7.828], [-0.0, 6.473, 7.828], [-11.328, 8.091, 7.828], [-11.328, 11.328, 7.828], [-8.091, 8.091, 7.828], [-11.328, 4.855, 7.828], [-4.855, 4.855, 7.828], [-4.855, 8.091, 7.828], [-8.091, 4.855, 7.828], [-1.618, 4.855, 7.828], [-1.618, 8.091, 7.828], [-14.564, 8.091, 7.828], [1.618, 4.855, 7.828], [-1.618, 1.618, 7.828], [-11.329, 8.091, 10.107], [-11.326, 11.333, 10.106], [-8.091, 8.095, 10.096], [-11.331, 4.862, 10.107], [-4.852, 4.854, 10.116], [-4.85, 8.097, 10.111], [-8.088, 4.857, 10.106], [-1.623, 4.853, 10.111], [-1.622, 8.096, 10.116], [-14.56, 8.089, 10.106], [1.618, 4.855, 10.096], [-1.621, 1.62, 10.106], [-12.942, 9.71, 10.177], [0.003, 0.002, 10.177], [-9.708, 9.712, 10.176], [-12.943, 6.475, 10.189], [-6.467, 6.476, 10.18], [-6.47, 9.715, 10.178], [-9.706, 6.475, 10.178], [-3.234, 6.474, 10.19], [-6.469, 3.24, 10.191], [0.003, 3.235, 10.177], [-0.001, 6.473, 10.179], [-3.235, 3.236, 10.191], [-12.944, 6.474, 12.373], [-12.942, 9.716, 12.34], [-9.702, 6.478, 12.343], [-9.709, 9.708, 12.338], [-6.483, 3.249, 12.374], [-6.473, 6.487, 12.344], [-6.484, 9.716, 12.342], [-3.227, 3.225, 12.374], [-3.236, 6.473, 12.366], [3.229, 6.469, 12.342], [0.012, 3.23, 12.34], [0.002, 6.46, 12.342], [-11.316, 8.093, 12.465], [-11.335, 11.331, 12.465], [-8.089, 8.097, 12.426], [-11.331, 4.853, 12.467], [-4.848, 4.857, 12.465], [-4.864, 8.102, 12.469], [-8.09, 4.871, 12.464], [-1.605, 4.847, 12.466], [-1.621, 8.091, 12.464], [-14.557, 8.097, 12.466], [1.62, 4.852, 12.424], [-1.616, 1.606, 12.464], [-8.26, 11.142, 15.157], [-7.582, 14.567, 15.176], [-11.192, 14.771, 15.134], [-11.889, 11.374, 15.207], [-14.133, 17.652, 15.175], [-14.657, 14.187, 15.182], [-18.038, 14.548, 15.142], [-17.577, 17.827, 15.136], [-20.959, 18.2, 15.179], [-21.5, 14.718, 15.175], [-6.49, 11.76, 18.244], [-8.058, 8.453, 17.846], [-9.106, 14.374, 18.208], [-10.523, 11.068, 18.268], [-11.492, 17.222, 17.88], [-13.03, 13.879, 18.236], [-15.831, 16.304, 18.101], [-17.44, 13.1, 18.259], [-18.29, 19.135, 18.256], [-19.86, 15.932, 18.107], [-8.49, 11.525, 21.11], [-6.872, 14.762, 21.11], [-11.079, 14.114, 21.11], [-12.698, 10.878, 21.11], [-13.668, 16.703, 21.11], [-15.287, 13.467, 21.11], [-17.876, 16.056, 21.11], [-16.258, 19.293, 21.11], [-20.465, 18.645, 21.11], [-22.084, 15.409, 21.11], [-6.386, 11.849, 24.087], [-8.004, 8.612, 24.087], [-8.976, 14.438, 24.087], [-10.594, 11.201, 24.087], [-11.565, 17.027, 24.087], [-13.183, 13.79, 24.087], [-15.772, 16.38, 24.087], [-17.39, 13.143, 24.087], [-18.361, 18.969, 24.087], [-19.98, 15.732, 24.087]]}, "structure_relaxed_by_DFT": {"cell_angstrom": [[3.237, 6.473, 0.0], [-16.183, 6.473, 0.0], [0.0, 0.0, 29.587]], "elements": ["Zr", "Zr", "Zr", "Zr", "Zr", "Zr", "Zr", "Zr", "Zr", "Zr", "Zr", "Zr", "N", "N", "N", "N", "N", "N", "N", "N", "N", "N", "N", "N", "Zr", "Zr", "Zr", "Zr", "Zr", "Zr", "Zr", "Zr", "Zr", "Zr", "Zr", "Zr", "N", "N", "N", "N", "N", "N", "N", "N", "N", "N", "N", "N", "Zr", "Zr", "Zr", "Zr", "Zr", "Zr", "Zr", "Zr", "Zr", "Zr", "Zr", "Zr", "N", "N", "N", "N", "N", "N", "N", "N", "N", "N", "N", "N", "Zr", "Zr", "Zr", "Zr", "Zr", "Zr", "Zr", "Zr", "Zr", "Zr", "Zr", "Zr", "N", "N", "N", "N", "N", "N", "N", "N", "N", "N", "N", "N", "Na", "Na", "Na", "Na", "Na", "Na", "Na", "Na", "Na", "Na", "Na", "Na", "Na", "Na", "Na", "Na", "Na", "Na", "Na", "Na", "Na", "Na", "Na", "Na", "Na", "Na", "Na", "Na", "Na", "Na", "Na", "Na", "Na", "Na", "Na", "Na", "Na", "Na", "Na", "Na"], "positions_angstrom": [[-11.328, 8.091, 5.649], [-11.328, 11.328, 5.649], [-8.092, 8.091, 5.649], [-11.328, 4.854, 5.649], [-4.855, 4.854, 5.649], [-4.855, 8.091, 5.649], [-8.092, 4.854, 5.649], [-1.618, 4.854, 5.649], [-1.618, 8.091, 5.649], [-14.565, 8.091, 5.649], [1.618, 4.854, 5.649], [-1.618, 1.618, 5.649], [-12.946, 9.709, 5.5], [-12.946, 12.946, 5.5], [-9.709, 9.709, 5.5], [-12.946, 6.472, 5.5], [-6.473, 6.472, 5.5], [-6.473, 9.709, 5.5], [-9.709, 6.472, 5.5], [-3.236, 6.472, 5.5], [-6.473, 3.236, 5.5], [0.0, 3.236, 5.5], [0.0, 6.472, 5.5], [-3.236, 3.236, 5.5], [-12.946, 6.473, 7.828], [-12.946, 9.71, 7.828], [-9.71, 6.473, 7.828], [-9.71, 9.71, 7.828], [-6.473, 3.236, 7.828], [-6.473, 6.473, 7.828], [-6.473, 9.71, 7.828], [-3.236, 3.236, 7.828], [-3.236, 6.473, 7.828], [0.0, 0.0, 7.828], [0.0, 3.236, 7.828], [0.0, 6.473, 7.828], [-11.328, 8.091, 7.828], [-11.328, 11.328, 7.828], [-8.091, 8.091, 7.828], [-11.328, 4.855, 7.828], [-4.855, 4.855, 7.828], [-4.855, 8.091, 7.828], [-8.091, 4.855, 7.828], [-1.618, 4.855, 7.828], [-1.618, 8.091, 7.828], [-14.564, 8.091, 7.828], [1.618, 4.855, 7.828], [-1.618, 1.618, 7.828], [-11.33, 8.088, 10.106], [-11.328, 11.331, 10.105], [-8.093, 8.093, 10.085], [-11.333, 4.859, 10.106], [-4.852, 4.851, 10.115], [-4.851, 8.093, 10.111], [-8.089, 4.855, 10.105], [-1.625, 4.852, 10.11], [-1.624, 8.095, 10.115], [-14.561, 8.088, 10.106], [1.618, 4.853, 10.084], [-1.623, 1.618, 10.104], [-12.946, 9.71, 10.168], [-0.002, 0.0, 10.167], [-9.712, 9.71, 10.168], [-12.947, 6.473, 10.18], [-6.471, 6.474, 10.17], [-6.475, 9.712, 10.169], [-9.709, 6.473, 10.168], [-3.238, 6.473, 10.178], [-6.473, 3.239, 10.18], [-0.0, 3.234, 10.168], [-0.005, 6.471, 10.17], [-3.239, 3.234, 10.18], [-12.948, 6.473, 12.379], [-12.944, 9.714, 12.348], [-9.704, 6.474, 12.349], [-9.713, 9.706, 12.347], [-6.486, 3.249, 12.381], [-6.478, 6.487, 12.352], [-6.489, 9.717, 12.349], [-3.228, 3.223, 12.38], [-3.238, 6.472, 12.374], [3.228, 6.472, 12.348], [0.012, 3.23, 12.348], [0.001, 6.458, 12.351], [-11.316, 8.088, 12.425], [-11.342, 11.332, 12.424], [-8.094, 8.095, 12.365], [-11.338, 4.847, 12.43], [-4.849, 4.854, 12.423], [-4.871, 8.101, 12.432], [-8.092, 4.871, 12.426], [-1.606, 4.844, 12.431], [-1.627, 8.091, 12.422], [-14.556, 8.1, 12.429], [1.619, 4.851, 12.366], [-1.621, 1.602, 12.424], [-8.247, 11.134, 15.138], [-7.646, 14.54, 15.146], [-11.205, 14.757, 15.112], [-11.813, 11.372, 15.164], [-14.212, 17.683, 15.13], [-14.637, 14.217, 15.152], [-17.976, 14.554, 15.096], [-17.641, 17.799, 15.088], [-20.981, 18.14, 15.166], [-21.411, 14.672, 15.13], [-6.504, 11.778, 18.245], [-8.023, 8.443, 17.7], [-9.116, 14.388, 18.19], [-10.507, 11.062, 18.246], [-11.498, 17.23, 17.767], [-13.023, 13.874, 18.225], [-15.825, 16.294, 18.068], [-17.453, 13.101, 18.237], [-18.245, 19.126, 18.23], [-19.857, 15.934, 18.074], [-8.487, 11.526, 21.099], [-6.869, 14.762, 21.099], [-11.076, 14.115, 21.099], [-12.695, 10.878, 21.099], [-13.666, 16.704, 21.099], [-15.284, 13.468, 21.099], [-17.873, 16.057, 21.099], [-16.255, 19.293, 21.099], [-20.462, 18.646, 21.099], [-22.081, 15.41, 21.099], [-6.384, 11.849, 24.075], [-8.002, 8.613, 24.075], [-8.973, 14.439, 24.075], [-10.591, 11.202, 24.075], [-11.562, 17.028, 24.075], [-13.18, 13.791, 24.075], [-15.769, 16.381, 24.075], [-17.388, 13.144, 24.075], [-18.359, 18.97, 24.075], [-19.977, 15.733, 24.075]]}, "work_of_adhesion_is_capped": "The calculated work to part is larger than the metal's own work of cohesion, so the work of adhesion is the latter. The work to part is the interface's, and a margin of under about 0.1 J/m² doesn't settle which would break first.", "notes_on_the_results": {"warnings": ["The first layer's atoms have moved sideways against one another by 1.1 Å in rms, so that layer has turned or rearranged under the rest of the film, and the results are for that structure. In PET-MAD this placing takes 0.49 J/m² to part, against a median of 0.49 for all 16."]}, "run_times": ["search of a film's placings with PET-MAD (136 atoms): 138 s on 16 vCPUs (AMD EPYC).", "r²SCAN+rVV10 relaxation of a slab, 5 runs (40 to 136 atoms): 20 to 490 s each on 16 vCPUs (AMD EPYC, Intel Xeon)."]}